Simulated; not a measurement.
{"formula": "LaAu4In5", "space_group": "C2/m", "property": "optical response and colour of a metal", "method": {"name": "r²SCAN", "program": "dft", "known_error": "In our tests on 21 metals, its reflectance near 633 nm missed the measured one by 4 percentage points in the median, but by 19 to 28 in copper, TiN and AuAl₂, and in an earlier test by 38 in VN."}, "notes": ["The spectrum is that of independent particles, without local fields or spin–orbit coupling. The free electrons' damping isn't calculated, but taken as 0.1 eV. The transitions between bands are smeared by 0.1 eV, and their lifetimes, which would smooth peaks and dips, are left out.", "A reflectance is a flat surface's at normal incidence, and the colour is that of its mirror reflection in daylight. They and ε are means over polarisations. The film is free-standing and has that mean ε, and the sunlight is AM1.5G. The sphere is far smaller than the wavelength, and a value for a range is a mean over photon energy.", "r²SCAN puts the filled d bands of Au too high, so any transitions from them begin too low, in a true metal by some tenths of an eV. r²SCAN misplaces the f levels of La, so the transitions from or to them are unreliable.", "The lowest plasmon is taken as the first energy at which ε₁ rises through zero with an ε₂ under 2, or under 5 if that zero is sharp. The strongest peak of energy loss can lie far higher. Over 8 eV ε₁ often grazes zero, so the plasmon can be many eV wide, and another zero could have counted. Its energy hasn't been tested against measurement."], "values": {"unscreened_plasma_energy_of_free_electrons_eV": 4.73, "least_unscreened_plasma_energy_over_polarisations_eV": 3.64, "polarisation_of_plasmon_and_onset": "in the direction in which the crystal conducts best", "lowest_plasmon_eV": 10.42, "interband_onset_eV": null, "reflectance_percent": {"450 nm": 61, "550 nm": 63, "633 nm": 66, "650 nm": 66}, "permittivity_at_633_nm": {"ε1": -11, "ε2": 20}, "interband_ε2": {"0.5 eV": 93, "0.75 eV": 65, "1 eV": 41, "1.25 eV": 30, "1.5 eV": 23, "2 eV": 19, "3 eV": 11, "5 eV": 4.4}, "plasmonic_quality_−ε1/ε2_at_633_nm": 0.52, "colour_CIELAB": {"L*": 84, "a*": 1, "b*": 2, "C*": 2}, "sunlight_absorbed_by_an_opaque_piece_percent": 31, "daylight_through_a_10_nm_film_percent": 24, "width_of_hyperbolic_range_eV": 0.0, "absorption_of_a_small_sphere_in_water_um2_per_um3": {"400 to 700 nm": 16, "700 to 1350 nm": 4.1}, "mean_interband_ε2_from_800_to_2500_nm": 47}, "structure": {"cell": {"a": 15.182, "b": 4.621, "c": 7.254, "beta": 103.18}, "sites": [["La", "2a", 0, 0, 0], ["Au", "4i", 0.2008, 0, 0.2438], ["Au", "4i", 0.461, 0, 0.2834], ["In", "2c", 0, 0, 0.5], ["In", "4i", 0.3166, 0, 0.9895], ["In", "4i", 0.3437, 0, 0.5663]], "relaxed_in": "r²SCAN", "starting_structure": "a calculated one from the Alexandria database"}, "ground_state": {"method": "r²SCAN", "program": "dft", "energy_above_hull_meV_per_atom": 75, "magnetic_order": "none"}, "notes_on_the_results": {"notes": ["The free electrons' plasma energy is 4.73 eV (5.8 along b, 4.5 at 26° from c and 3.6 at 39° from a). The plasmon is given for light polarised in the direction in which the crystal conducts best. With the transitions between bands, the lowest plasmon lies at 10.42 eV, where that polarisation's ε₁ rises through zero and ε₂, with the free electrons' part, is 1.2.", "For light polarised in the direction in which the crystal conducts best, the ε₂ of the transitions between bands is already over 1 at 0.3 eV, the lowest energy that is looked at, so no onset is given. A clear window, in which it stays under 1 just above the plasmon, is looked for only where the plasmon lies under 5 eV.", "At 633 nm, depending on the polarisation, the reflectance runs from 65 to 67%, a contrast of 2 points.", "The absorption of a small sphere of it in water has no strong, clear peak between 0.5 and 5 eV, but rises to 117 μm² per μm³ by 5 eV. The sphere's plasmon needs ε₁ near −3.5 and a small ε₂."]}, "run_times": {"this_property": ["r²SCAN single point with independent-particle optics (10 atoms, 240 k-points, 120-point k-mesh for the optics, 159 bands, k·p interpolation between the k-points): 30 s on 16 vCPUs (AMD EPYC)."]}}